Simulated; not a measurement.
{"formula": "AlAsS3", "space_group": "C2/m", "property": "refractive index and optical absorption", "method": {"name": "r²SCAN+rVV10 by independent particles, moved to HSE06's gap, without excitons, local fields, phonons or spin–orbit coupling", "program": "dft", "known_error": "In our tests on 54 crystals with direct gaps over 1.2 eV, it missed the refractive index measured below the gap by 3% on average, while Abbe numbers were about a quarter too high, and absorption near the edge was often only half the measured."}, "notes": ["Local fields would lower the index and the absorption most for light polarised perpendicular to its chains.", "The onsets share the error of HSE06's gap. In our tests on 150 semiconductors to which it gave 1 to 4 eV, HSE06 missed the measured gap by 0.3 eV on average, and was up to about 1 eV too narrow in ionic ones.", "Coordinates of k are in the reciprocal axes of the conventional cell.", "The remaining notes are on the crystal's structure and ground state.", "The gap in r²SCAN+rVV10 is typically 20 to 30% too narrow, by our tests."], "caution": "Some of these results are doubtful; see the notes after them.", "values": {"refractive_index_at_long_wavelengths": 2.53, "electronic_permittivity": 6.42, "refractive_index_at_589_nm": 2.8, "refractive_index_at_589_nm_by_polarisation": {"at 4° from c": 2.63, "along b": 2.85, "nearly perpendicular to the bc plane": 2.91}, "birefringence_at_long_wavelengths": 0.148, "birefringence_at_589_nm": 0.285, "abbe_number": null, "onset_of_direct_absorption_at_1_per_μm_eV": 2.05, "onset_above_band_gap_eV": 0.05, "onset_of_direct_absorption_at_10_per_μm_eV": 3.19, "direct_absorption_at_589_nm_per_μm": 1.9, "efficiency_of_an_ideal_solar_cell_0.5_μm_thick_by_direct_absorption_percent": 20.1}, "structure": {"cell": {"a": 13.34, "b": 3.404, "c": 11.91, "beta": 126.68}, "sites": [["Al", "4i", 0.2398, 0, 0.3827], ["As", "4i", 0.2907, 0, 0.8881], ["S", "4i", 0.1245, 0, 0.4722], ["S", "4i", 0.3471, 0, 0.2534], ["S", "4i", 0.397, 0, 0.7976]], "relaxed_in": "r²SCAN+rVV10", "starting_structure": "a calculated one from the Alexandria database"}, "ground_state": {"method": "r²SCAN+rVV10", "program": "dft", "energy_above_hull_meV_per_atom": 50, "magnetic_order": "none"}, "notes_on_the_results": {"notes": ["Every transition is moved up by 0.59 eV, which makes the least direct gap 2.02 eV, as in HSE06. The band gap in HSE06 is 2.00 eV, and without phonons nothing is absorbed between the two.", "The transition across r²SCAN+rVV10's least direct gap, at a point near k = (0.22, 0, 0.13), is weak: its Kane energy 2|p|²/m is 0.61 eV, as a mean over polarisations. The first transition at that point whose mean Kane energy is 1 eV or more lies 2.09 eV higher.", "Some polarisation reaches 1 per μm at 2.02 eV, and at 2.49 eV all of them do, a spread of 0.47 eV. The first polarisation lies nearly perpendicular to the bc plane and the last at 10° from c, 85° apart.", "Up to 9 eV, the mean ε₂, smoothed, has peaks of 0.76 at 2.4 eV, 8.5 at 5.5 eV and 10 at 8.3 eV.", "Light of 589 nm lies above the direct gap, so the index there is the real part of a complex one, which we haven't tested and which can change fast with the wavelength. The mean index rises by 0.0636 from 656 to 486 nm, for an Abbe number of 28.2, which doesn't count, since the crystal absorbs at or near those wavelengths.", "Sunlight (AM1.5G) offers 14.7 mA/cm² above the band gap of 2.00 eV, of which a film 500 nm thick on a mirror, with no reflection at its front, absorbs 12.9. With only the radiative loss of a perfect absorber with that gap, a film's efficiency would be 20.1%.", "The remaining notes are on the crystal's structure and ground state.", "The crystal's relaxation moved far from the starting structure."]}, "run_times": {"this_property": ["HSE06 single point with band energies (10 atoms, 108 k-points, bands at 7 k-points): 30 s on 16 vCPUs (Intel Xeon).", "r²SCAN+rVV10 single point with independent-particle optics, 2 runs (10 atoms, 108 k-points): 26 s (1 k-point for the optics, 15 empty bands) and 7.5 min (42 empty bands) on 4 vCPUs (AMD EPYC).", "Together these used 40 vCPU-minutes."]}}